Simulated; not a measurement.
{"formula": "RbBrF6", "space_group": "R-3", "property": "spin–orbit splittings at the band edges", "method": {"name": "r²SCAN with spin–orbit coupling", "program": "dft", "known_error": "In our tests on 11 semiconductors with no atom heavier than tellurium, r²SCAN's split-off energies were typically 5% under the measured ones (in Carrier and Wei, arXiv:cond-mat/0403409), while its gaps are usually too narrow, and its spin splittings have had only one test against measurement (Sakano et al., arXiv:1205.3005)."}, "notes": ["The bands, and so the gap, were made self-consistent with spin–orbit coupling, with no atom moved.", "The crystal has an inversion, which with time reversal keeps every level twofold, so no band's spins are split.", "Coordinates of k are in the reciprocal axes of the conventional cell.", "The remaining notes are on the crystal's structure and ground state.", "The gap of a halide in r²SCAN is typically 25 to 35% too narrow, by our tests."], "values": {"r²SCAN_gap_without_the_coupling_eV": 4.29, "r²SCAN_gap_with_the_coupling_eV": 4.09, "valence_top_at": "near k = (0, 0, 0.88)", "conduction_bottom_at": "zone-boundary point k = (0.5, 0, 0.5)", "valence_spin_splitting_meV": 0, "valence_spin_splitting_coefficient_α_eV_Å": 0, "conduction_spin_splitting_meV": 0, "conduction_spin_splitting_coefficient_α_eV_Å": 0}, "structure": {"cell": {"a": 7.639, "c": 7.58}, "sites": [["Rb", "3a", 0, 0, 0], ["Br", "3b", 0, 0, 0.5], ["F", "18f", 0.0597, 0.2216, 0.6466]], "relaxed_in": "r²SCAN", "starting_structure": "a calculated one from the Alexandria database"}, "ground_state": {"method": "r²SCAN", "program": "dft", "energy_above_hull_meV_per_atom": 0, "magnetic_order": "none"}, "notes_on_the_results": {"notes": ["Without the coupling, the conduction edge at the zone-boundary point k = (0.5, 0, 0.5) has three levels within 387 meV. With it, the second pair of levels there lies 372 meV higher than the first, and the third 654 meV higher. The closest fit to one threefold level has a split-off energy of 440 meV. That doesn't count as a value, since levels so far apart may be unrelated, and fit by chance.", "Without the coupling, the valence edge isn't a threefold level that lies clear of the other bands, so it gets no split-off energy."]}, "run_times": {"this_property": ["r²SCAN+SOC single point with band energies (8 atoms, 81 k-points, with a search for the band edges over many further k-points): 8 s on 16 vCPUs (Intel Xeon)."]}}